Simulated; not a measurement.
{"formula": "ZnGa4Al", "space_group": "C2/c", "property": "plasma frequency and Fermi velocity", "method": {"name": "r²SCAN", "program": "The DFT code and BoltzTraP2 26.3.1", "known_error": "In our tests on 28 metals, its plasma frequencies missed the measured ones by 13% in the median and were mostly too high, most of all in the magnets Fe and FeSn, at 1.7 and 2.6 times the measured."}, "notes": ["BoltzTraP2 interpolated the bands from 16671 irreducible k-points. The sums over the Fermi surface are at 300 K, without spin–orbit coupling. The plasma frequency is Drude's, unscreened. All electrons are taken to have one mean free path λ, which isn't calculated. Correlations that make electrons heavier are left out."], "values": {"plasma_frequency_eV": 8.98, "rms_fermi_velocity_1e5_m_per_s": 12.3, "resistivity_times_mean_free_path_1e-16_ohm_m2": 7.92, "lowest_plasma_frequency_eV": 8.31, "highest_plasma_frequency_eV": 9.45, "resistivity_times_mean_free_path_along_best_axis_1e-16_ohm_m2": 7.12, "resistivity_times_mean_free_path_along_worst_axis_1e-16_ohm_m2": 9.17}, "structure": {"cell": {"a": 5.532, "b": 14.583, "c": 5.642, "beta": 112.65}, "sites": [["Zn", "4e", 0, 0.1305, 0.25], ["Ga", "8f", 0.2512, 0.2903, 0.2581], ["Ga", "8f", 0.2614, 0.0276, 0.8074], ["Al", "4e", 0, 0.631, 0.25]], "relaxed_in": "r²SCAN", "starting_structure": "a calculated one from the Alexandria database"}, "ground_state": {"method": "r²SCAN", "program": "dft", "energy_above_hull_meV_per_atom": 115, "magnetic_order": "none"}, "notes_on_the_results": {"notes": ["The plasma frequency is 9.45 eV along b, 9.14 at 7° from [10−1] and 8.31 at 8° from [101], with a root mean square of 8.98. On their own k-mesh, these sums have 0.36 states per eV and atom at the Fermi level.", "The resistivity times λ is 7.12 × 10⁻¹⁶ Ω m² along b, 7.74 at 11° from [10−1] and 9.17 at 12° from [101], with a harmonic mean of 7.92."]}, "run_times": {"this_property": ["r²SCAN single point with band energies, 21 runs (12 atoms, 240 k-points): from 14 s (bands at 124 k-points) to 55 s (bands at 2,084 k-points) on 16 vCPUs (AMD EPYC), summing to 13 min.", "BoltzTraP2, band interpolation and Boltzmann transport, 4 runs (12 atoms, 8 bands): from 19 s (124 irreducible k-points) to 32 s (2,104 irreducible k-points) on 4 vCPUs (AMD EPYC), summing to 97 s.", "BoltzTraP2, band interpolation and Boltzmann transport, 2 runs (12 atoms, 8 bands): 2.0 min (6,084 irreducible k-points) and 17 min (16,671 irreducible k-points) on 32 vCPUs (AMD EPYC).", "Together these used 14 vCPU-hours."]}}